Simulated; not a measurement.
{"formula": "Zr2NiPd3Al2", "space_group": "P3m1", "property": "orbital make-up of the electronic states", "method": {"name": "r²SCAN, with Löwdin's projections of the states", "program": "our DFT code", "known_error": "In our tests on 61 crystals, our DFT code and VASP agreed within 0.05 eV on a centre and 1 point on a share nine times in ten, but another choice of orbitals often changes a share by 10 to 60% of itself, and typically moves a centre by 0.1 eV, or by 0.3 for an early metal's d and 0.7 for a metal's p."}, "notes": ["Our DFT code projects the states on free atoms' orbitals, made orthogonal by Löwdin's method, and our own script averages over energy, so counts and shares are approximate.", "A shell's centre is the mean energy of the middle 80% of its filled states, over all its element's atoms, and its marks are the means around their 10% and 90% points. Its count includes its share of the bonds, so a formally empty shell has one too.", "Energies are from the Fermi level, and states are counted down to −12 eV, or −17 for Zr 4d and Al 3p. A shell may have gaps between its marks, so its centre is a mean and needn't be a level. Weight in a distant band can pull a mark far out, and the centre too.", "Densities of states are of both spins, and are converged to about 5%, except beside narrow peaks and in dips. Those at the Fermi level are averaged over about 0.1 eV, so beside a steep edge they take in its tail.", "The rest of the states lies in shells that aren't named, such as most elements' outer s, or in no orbital, as between the atoms. Most metals' empty p shells aren't projected on, so their neighbours' counts and shares take in part of that weight."], "structure": {"cell": {"a": 4.231, "c": 8.494}, "sites": [["Zr", "1a", 0, 0, 0], ["Zr", "1b", "1/3", "2/3", 0.4836], ["Ni", "1a", 0, 0, 0.3245], ["Pd", "1a", 0, 0, 0.6503], ["Pd", "1b", "1/3", "2/3", 0.16], ["Pd", "1b", "1/3", "2/3", 0.8274], ["Al", "1c", "2/3", "1/3", 0.2552], ["Al", "1c", "2/3", "1/3", 0.7395]], "relaxed_in": "r²SCAN", "starting_structure": "a calculated one from the Open Quantum Materials Database"}, "values": {"filled_shells": {"Zr 4d": {"electrons_per_atom": 2.9, "centre_eV": -2.39, "lower_mark_eV": -5.4, "upper_mark_eV": -0.3}, "Ni 3d": {"electrons_per_atom": 8.8, "centre_eV": -1.96, "lower_mark_eV": -3.4, "upper_mark_eV": -1.2}, "Pd 4d": {"electrons_per_atom": 9.2, "centre_eV": -3.91, "lower_mark_eV": -5.2, "upper_mark_eV": -2.3}, "Al 3p": {"electrons_per_atom": 2.4, "centre_eV": -2.94, "lower_mark_eV": -5.6, "upper_mark_eV": -0.3}}, "states_at_the_fermi_level_per_eV_per_atom": 0.67, "mean_states_per_eV_per_atom_in_ranges_from_the_fermi_level": {"−1.5 to 0 eV": 0.61, "−0.3 to 0 eV": 0.69, "0 to 0.3 eV": 0.44, "0 to 1.5 eV": 0.45}, "shares_at_the_fermi_level_percent": {"Zr 4d": 39, "Al 3p": 30, "Pd 4d": 10, "Ni 3d": 6, "the rest": 15}, "states_at_the_fermi_level_per_eV_per_atom_of_its_element": {"Zr 4d": 1.04, "Ni 3d": 0.34, "Pd 4d": 0.17, "Al 3p": 0.81}}, "ground_state": {"method": "r²SCAN", "program": "our DFT code", "energy_above_hull_meV_per_atom": 17, "magnetic_order": "none"}, "notes_on_the_results": {"notes": ["Within 1.5 eV of the Fermi level the density of states, per eV and atom and averaged over about 0.1 eV, is highest (1.26) at the lower end of that range. Within 1.5 eV of the Fermi level it is lowest (0.20) at the upper end of that range."]}, "run_times": {"this_property": ["Our DFT code, r²SCAN single point with density of states (8 atoms, 500 k-points, 2,592-point k-mesh for the density of states): 30 s on 16 vCPUs (AMD EPYC)."]}}